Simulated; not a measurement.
{"series": "Scattering at Rh(111), with adsorbed oxygen", "what_changes": "its amount", "about": "These values are gathered from the members' own records, and the series may have further members that aren't given here. A pair of members is compared in the methods that have both. The methods disagree on it if two put it in opposite orders, each by more than any stated margin, and it's otherwise too close to tell if one is within that margin. Signs are counted likewise. A percentage is null where the mean size is within the margin. Agreement between methods doesn't show that they're right.", "quantities": [{"quantity": "drift_lost", "methods_and_checks": ["Plane-wave PAW DFT in the DFT code gave the probabilities with which the face reflects each Bloch state at the Fermi level of a half-infinite crystal into each other one. Boltzmann's equation then gave what that costs a current along the face, with the crystal's own band velocities and one mean free path for all states. Nothing is fitted. Structures were relaxed in r²SCAN (with rVV10 under a sheet), in cells about 1 nm wide, but for steps and ordered layers. A learned potential first relaxed any defects and roughness, and annealed or melted any cover that was laid at random, which may have ordered. All methods share those structures. Faces and their endings were chosen by their geometry, and not by their energies. drift_lost is 0 for a face that keeps every electron's velocity along it, and 1 for a diffuse one, and it passes 1 where electrons are turned back. One minus it is the specularity that gives a thick film the same resistivity under Fuchs' boundary condition on this crystal's own Fermi surface. That isn't the one that the free-electron formula would fit, nor the share that keeps its wavevector. The added resistivity times the thickness is for one such face on a film that is much thicker than the mean free path, and doesn't depend on that path. Both are means over the current's directions in the face, unless one is named. A point defect's cross-section is the rise in drift_lost over the flat bare face's, times the area for each defect. The atoms are frozen. Left out are roughness on scales beyond the cell, any conduction by surface states or by a covering layer itself, collisions while an electron lingers at the face, and a thin film's own quantised bands. This method missed its lab check. The main method differed from 14 measured rises in resistivity of thin single-crystal films, of 6 elemental metals, by a factor of 1.8 on average (all too low), with a guessed roughness or cover and the other face diffuse. In the one magnet it was over fourfold too low. It differed from 12 measured effects of covering or roughening a face by a factor of 2.0 on average, and on differences between one metal's covers did hardly better than predicting none. Nearly all of those measurements are from one laboratory. No compound has a firm check. Earlier calculations of scattering at faces missed too. For adsorbates in eight small cells, a cutoff of 570 eV, a thicker slab and a denser self-consistent mesh each moved drift_lost by at most 1.5%, four times the summed k-points by at most 3% (but one bare face's by 7%), and a deeper and finer relaxation by at most 6%. Cells 1.5 times as wide moved it by at most 3% for four rough faces and by +13% for an oxidised one, and raised four lone adsorbates' cross-sections by 0 to 23%. A smearing of 0.2 eV can itself change a face's reflections. Quantum wave packets, in tight-binding models fitted to DFT, were run on wide unrelaxed films 4 to 10 nm thick, with a lifetime of 15 fs. Their rise over the bulk's resistivity was the following multiple of this model's for the same finite film: 1.07 to 1.4 for rough Cu(111) and Cu(100), 1.4 to 1.6 for rough Rh(111), 1.6 to 2.4 for rough Mo(100), 0.8 to 0.9 for flat Cu(111), 1.2 to 1.3 for flat Rh(111), and 1.6 to 1.9 for flat Mo(100). On flat Cu(100) they gave a rise of 2 to 4%, where this model gives under 0.5%."], "members": [{"member": "flat and bare", "r²SCAN": 0.634, "PBEsol": 0.623, "LAK": 0.654}, {"member": "one adsorbed O in the cell", "note": "It has one in each 100 Å².", "r²SCAN": 0.783, "PBEsol": 0.774, "LAK": 0.803}, {"member": "about 4 O atoms on each nm², laid at random and annealed", "r²SCAN": 0.894, "PBEsol": 0.895, "LAK": 0.908}, {"member": "about 8 O atoms on each nm², laid at random and annealed", "r²SCAN": 0.905, "PBEsol": 0.917, "LAK": 0.91}, {"member": "about 16 O atoms on each nm², laid at random and annealed", "note": "Of the 16 atoms that were laid on each sample, only 12 and 16 stayed.", "r²SCAN": 0.88, "PBEsol": 0.892, "LAK": 0.887}], "agreement": {"margin": 0.02, "all methods": {"on_each_member's_sign": {"agree": 5, "disagree": 0}, "on_each_pair's_order": {"agree": 8, "disagree": 0, "too_close_to_tell": 2}}, "PBEsol against r²SCAN": {"on_each_member's_sign": {"agree": 5, "disagree": 0}, "on_each_pair's_order": {"agree": 8, "disagree": 0, "too_close_to_tell": 2}, "mean_difference": 0.001, "mean_absolute_difference_as_percent_of_the_mean_size": 1.1, "mean_absolute_difference_in_changes_between_members_as_percent_of_their_mean_size": 10.3}, "LAK against r²SCAN": {"on_each_member's_sign": {"agree": 5, "disagree": 0}, "on_each_pair's_order": {"agree": 8, "disagree": 0, "too_close_to_tell": 2}, "mean_difference": 0.0132, "mean_absolute_difference_as_percent_of_the_mean_size": 1.6, "mean_absolute_difference_in_changes_between_members_as_percent_of_their_mean_size": 6.6}}}]}